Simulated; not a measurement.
{"formula": "HfTa2Fe3", "space_group": "P4/mmm", "property": "magnetic ground state among collinear orders", "method": {"name": "r²SCAN", "program": "dft", "known_error": "On metals of V to Ni other than oxides and halides in our tests, it told rightly whether a magnet has a net moment or is an antiferromagnet in 82 of 96, made strong magnets' net moments 14% too large on average, and gave moments to 13 of 22 that have no magnetic order. Its competing phases and elements may have used any of our builds. Put on one zero, their energies agreed within 0.13 meV per atom in nine of ten, but about one magnetic run in fifty ended in another state."}, "notes": ["The moments are spins alone, and a site's is that within a sphere whose radius is about 0.4 of its atom's shortest bond.", "A label such as Fe1 counts that element's sites, in the structure's order.", "The values with spin–orbit coupling rest on a further run, with no atom moved and the spins started along c. All the others leave it out.", "The polarisation is averaged over about 0.1 eV.", "Moments that are too large can reverse the polarisation's sign, as they do in iron.", "r²SCAN puts the magnetic metals Cr, Fe and Co too low in energy beside many of their compounds, so one that has been made can seem unstable, most of all where that element is among its competing phases.", "In our tests r²SCAN made most magnetic metals' net moments too large, a few by over half. A weak moment can be several times too large, and even a large one may not be real."], "caution": "Some of these results are doubtful; see the notes after them.", "values": {"magnetic_order": "ferrimagnetic", "kind_of_order_is_decided_in_this_method": false, "net_moment_μB_per_formula_unit": 1.22, "magnetisation_T": 0.16, "site_moments_μB": {"Hf": -0.25, "Fe1": -1.4, "Fe2": 1.59}, "spin_polarisation_at_fermi_level_percent": 7, "with_spin_orbit": {"sizes_of_spin_moments_μB": {"Hf": 0.24, "Fe": {"from": 1.42, "to": 1.58}}, "net_spin_moment_μB_per_formula_unit": 1.2}, "without_it_on_the_same_k_points": {"sizes_of_spin_moments_μB": {"Hf": 0.24, "Fe": {"from": 1.4, "to": 1.59}}, "net_spin_moment_μB_per_formula_unit": 1.27}, "list_of_orders": [{"order": "parallel spins", "energy_meV_per_magnetic_atom": 0}, {"order": "spins opposed in half of the Fe1–Fe2 pairs at 2.99 Å, none of the Fe1–Fe1 pairs at 3.08 Å and none of the Fe2–Fe2 pairs at 3.34 Å", "energy_meV_per_magnetic_atom": 0.5}, {"order": "spins opposed in none of the Fe1–Fe2 pairs at 2.99 Å, half of the Fe1–Fe1 pairs at 3.08 Å and none of the Fe2–Fe2 pairs at 3.34 Å", "energy_meV_per_magnetic_atom": 7.8}, {"order": "the ground state's order (spins opposed in all of the Fe1–Fe2 pairs at 2.99 Å, none of the Fe1–Fe1 pairs at 3.08 Å and none of the Fe2–Fe2 pairs at 3.34 Å)", "energy_meV_per_magnetic_atom": 8.1}]}, "structure": {"cell": {"a": 3.079, "c": 9.362}, "sites": [["Hf", "1a", 0, 0, 0], ["Ta", "2g", 0, 0, 0.3365], ["Fe", "1d", 0.5, 0.5, 0.5], ["Fe", "2h", 0.5, 0.5, 0.1852]], "relaxed_in": "r²SCAN", "starting_structure": "a calculated one from the Alexandria database"}, "ground_state": {"method": "r²SCAN", "program": "dft", "energy_above_hull_meV_per_atom": 85}, "notes_on_the_results": {"notes": ["By their coarse meshes of k-points, the list's energies can be several meV off.", "The magnetic order is undecided, since the lowest states are too close to rank with confidence. One of them has opposed spins and no net moment, and the values are for another. Spins are opposed in all of the Fe1–Fe2 pairs at 2.95 Å and in none of the Fe1–Fe1 pairs at 3.08 Å.", "This is the lowest state found from 21 collinear starts. The list's distances and energies, per Fe, are from rougher runs with fewer k-points, on the structure relaxed from parallel spins. With the two compared states relaxed and with the full k-points, this state lies 1.6 meV per Fe below parallel spins. The list leaves out further states, from +18.9 up."]}}